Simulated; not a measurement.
{"formula": "RhAsSe", "space_group": "P2_13", "property": "lattice thermal conductivity", "of": {"temperature_K": 600}, "method": {"name": "the phonons' Boltzmann equation with three-phonon, four-phonon and isotope scattering, and wave-like tunnelling between branches, on forces from r²SCAN", "program": "The DFT code, phono3py 4.13 and FourPhonon 1.3, with our own scripts for the force constants", "known_error": "In our test of r²SCAN near 300 K on 44 crystals that are bonded in three dimensions, it lay typically 13% above single crystals' measured values and 50% above polycrystals', and one in ten was off by a factor of 2."}, "notes": ["The conductivity is a mean over directions, for the perfect lattice as it is at 0 K, whether or not that survives to this temperature.", "The force constants were fitted to the forces in 90 randomly displaced supercells, with Born charges found by perturbation theory with r²SCAN.", "The strongest bonds set the cubic forces' share, which says little of a loosely held atom.", "The carriers' medians are weighted by the heat that each mode carries, and that of the free path needn't be the product of the other two. These medians follow whichever modes still carry the heat, so more scattering can raise them.", "Branches are counted from the lowest at each wavevector.", "The phonons' mesh has 729 wavevectors, and a listed mode's share of the heat is that of all its equivalent wavevectors together. The modes nearest Γ also stand for the longer waves that the mesh misses, so their shares, and those of the lowest frequencies, depend on the mesh.", "Tunnelling between branches is in the conductivity, and is left out of the shares of the heat and of the medians.", "The grains' walls are taken to scatter every phonon.", "The crystal is taken as perfectly ordered, and any mixing of its elements on one kind of site, as in a solid solution, would usually lower the conductivity, and greatly if their masses differ widely.", "Wavevectors q are in the reciprocal axes of the conventional cell."], "structure": {"cell": {"a": 5.969}, "sites": [["Rh", "4a", 0.005, 0.005, 0.005], ["As", "4a", 0.6182, 0.6182, 0.6182], ["Se", "4a", 0.3828, 0.3828, 0.3828]], "relaxed_in": "r²SCAN", "starting_structure": "a calculated one from the Materials Project"}, "values": {"conductivity_W_per_m_K": 13, "isotopically_pure_conductivity_W_per_m_K": 13, "conductivity_in_100_nm_grains_W_per_m_K": 8.7, "frequency_below_which_heat_is_carried_in_100_nm_grains_cm-1": {"50%": 107, "90%": 183}, "percent_of_heat_by_the_lowest_three_branches_in_100_nm_grains": 53, "lattice_thermal_diffusivity_mm2_per_s": 5.6, "isochoric_heat_capacity_MJ_per_m3_K": 2.29, "heat_carriers": {"median_free_path_nm": 32, "median_speed_km_per_s": 2.8, "median_lifetime_ps": 12, "percent_of_heat_capacity_that_carries_half_the_heat": 3.3}, "frequency_below_which_heat_is_carried_cm-1": {"50%": 93, "90%": 178}, "percent_of_heat_by_frequency_cm-1": {"0 to 20": 4, "20 to 40": 10, "40 to 60": 14, "60 to 80": 13, "80 to 100": 16, "100 to 120": 11, "120 to 140": 7, "140 to 160": 8, "160 to 180": 7, "180 to 200": 6, "over 200": 3}, "percent_of_heat_by_branch": {"1": 25, "2": 20, "3": 19, "4": 6, "5": 5, "6": 2, "7 to 36": 24}, "modes_that_carry_the_most_heat": [{"branch": 3, "at": "q = (1/9, 1/9, 0)", "equivalent_wavevectors": 12, "frequency_cm-1": 49, "speed_km_per_s": 5.5, "lifetime_ps": 28, "percent_of_heat": 3.4}, {"branch": 3, "at": "q = (1/9, 0, 0)", "equivalent_wavevectors": 6, "frequency_cm-1": 38, "speed_km_per_s": 6.0, "lifetime_ps": 38, "percent_of_heat": 3.2}, {"branch": 2, "at": "q = (1/9, 0, 0)", "equivalent_wavevectors": 6, "frequency_cm-1": 19, "speed_km_per_s": 3.1, "lifetime_ps": 100, "percent_of_heat": 2.3}, {"branch": 1, "at": "q = (1/9, 0, 0)", "equivalent_wavevectors": 6, "frequency_cm-1": 19, "speed_km_per_s": 3.0, "lifetime_ps": 97, "percent_of_heat": 2.1}, {"branch": 1, "at": "q = (1/9, 1/9, 0)", "equivalent_wavevectors": 12, "frequency_cm-1": 27, "speed_km_per_s": 3.1, "lifetime_ps": 53, "percent_of_heat": 2.1}, {"branch": 2, "at": "q = (1/9, 1/9, 0)", "equivalent_wavevectors": 12, "frequency_cm-1": 34, "speed_km_per_s": 3.8, "lifetime_ps": 34, "percent_of_heat": 1.9}, {"branch": 3, "at": "q = (1/9, 1/9, 1/9)", "equivalent_wavevectors": 8, "frequency_cm-1": 59, "speed_km_per_s": 5.3, "lifetime_ps": 28, "percent_of_heat": 1.9}, {"branch": 3, "at": "q = (2/9, 1/9, 1/9)", "equivalent_wavevectors": 24, "frequency_cm-1": 84, "speed_km_per_s": 5.0, "lifetime_ps": 12, "percent_of_heat": 1.8}], "heat_capacity_weighted_anharmonic_linewidth_percent_of_frequency": 0.42, "cubic_forces_at_classical_thermal_displacements_percent_of_harmonic": 16, "four_phonon_percent_of_heat_carrying_phonons_scattering": 9, "tunnelling_percent_of_conductivity": 1}, "ground_state": {"method": "r²SCAN", "program": "dft", "energy_above_hull_meV_per_atom": 10, "magnetic_order": "none"}, "notes_on_the_results": {"notes": ["The conductivity would be 14% higher without four-phonon scattering, and 2% lower in the relaxation-time approximation.", "Our own correction for the longest sound waves, which phono3py's mesh samples poorly, gives 7% of the conductivity.", "By the fitted force constants, the lowest optical mode at Γ is 128 cm⁻¹, with 36% of its kinetic energy on Se, 34% on As and 30% on Rh; and the lowest mode of the waves that double the cell, at X, is 82 cm⁻¹, moving the atoms mostly across the wavevector, with 38% of its kinetic energy on Rh, 31% on Se and 31% on As. A mode can be low because its atoms are heavy, so these shares needn't show which atom is held most loosely.", "A separate calculation of its harmonic spectrum, by frozen waves, found no imaginary mode at its own wavevectors.", "The remaining notes are on the crystal's structure and ground state.", "The crystal lies 10 meV per atom above another structure of this formula, one from Alexandria in space group Pca2_1.", "At its size, the gap in r²SCAN is typically 20 to 40% too narrow, by our tests, and can be under half the real one."]}, "run_times": {"this_property": ["Drawing of randomly displaced supercells: 2 s on 4 vCPUs (AMD EPYC).", "r²SCAN single point, 62 runs: from 10 s (48 atoms, 2×2×2 k-mesh) to 49 s (60 atoms, 18 k-points) on 16 vCPUs, summing to 19 min.", "r²SCAN single point, 32 runs: from 26 s (36 atoms, 2×2×2 k-mesh) to 51 s (60 atoms, 4 k-points) on 4 vCPUs (AMD EPYC), summing to 20 min.", "r²SCAN DFPT permittivity and Born charges with their ground state (12 atoms, 5×5×5 k-mesh, further k-points of its own for the field's response): 24 s on 16 vCPUs (AMD EPYC).", "phono3py and FourPhonon, phonon Boltzmann transport with three-phonon scattering and randomly sampled four-phonon processes, after a fit of force constants to given forces (12 atoms, 729 three-phonon q-points): 2.0 min on 16 vCPUs (AMD EPYC).", "Together these used 6.9 vCPU-hours."]}}